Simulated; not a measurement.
{"formula": "DyGa2", "space_group": "P6/mmm", "property": "electric field gradients and quadrupole couplings", "method": {"name": "r²SCAN", "program": "our DFT code", "known_error": "In our tests on 74 crystals, 83 quadrupole couplings of various elements lay typically 10% from the measured ones, and within 25% four times in five, though small ones can be far off."}, "notes": ["The gradients are for atoms at rest. Vzz is the tensor's principal value of largest size. A coupling is the size of eQVzz/h, for the isotope's tabulated quadrupole moment Q (Stone, IAEA, INDC(NDS)-0833, 2021).", "In our tests on five metals of lanthanides with 4f in the core, each relaxed in both codes, our DFT code's and VASP's gradients at atoms other than the lanthanide and Pt differed by up to a quarter, and small ones and their asymmetries by more.", "Any hyperfine field from the 4f moments of Dy is left out.", "The remaining notes are on the crystal's structure and ground state.", "Dy is calculated as trivalent, with its 4f electrons held in the core, so their moment and levels are left out. Its PAW file is pslibrary's, regenerated with an added f projector that was set by agreement with VASP."], "caution": "Some of these results are doubtful; see the notes after them.", "values": {"sites": {"Dy": {"Vzz_1e21_V_per_m2": null}, "Ga": {"Vzz_1e21_V_per_m2": 0.59, "asymmetry": 0.0, "Vzz_axis": "along c", "isotope": "69Ga", "quadrupole_coupling_size_MHz": 2.42, "highest_NQR_line_MHz": 1.21}}}, "structure": {"cell": {"a": 4.169, "c": 4.105}, "sites": [["Dy", "1a", 0, 0, 0], ["Ga", "2d", "1/3", "2/3", 0.5]], "relaxed_in": "r²SCAN", "starting_structure": "a measured one from the Crystallography Open Database"}, "ground_state": {"method": "r²SCAN", "program": "our DFT code", "energy_above_hull_meV_per_atom": 0, "magnetic_order_without_4f_moments": "none"}, "notes_on_the_results": {"notes": ["In 10²¹ V/m², Vzz comes out as +2.7 (asymmetry 0.00) at Dy. That isn't given as a value, since the 4f electrons are frozen as a round shell, which leaves out their own gradient.", "At Ga, a coarser mesh of k-points changes the gradient by 7%.", "By Löwdin's projections, Ga's p orbital along the axis of Vzz holds 0.88 electrons, and the two across it 0.78 each on average. These counts move charge from anions to cations, so they compare only between sites with like neighbours, and to about 0.03 electron. In our tests an imbalance of under 0.2 electron followed the gradient poorly.", "The remaining notes are on the crystal's structure and ground state.", "Learned potentials relaxed some other structures of this formula and put them higher, and DFT didn't calculate them, so one may still be lower."]}, "run_times": {"this_property": ["Our DFT code, r²SCAN single point with electric field gradients (3 atoms, 27×27×27 k-mesh): 10 s on 16 vCPUs (AMD EPYC).", "Our DFT code, r²SCAN single point with electric field gradients (3 atoms, 20×20×20 k-mesh): 14 s on 4 vCPUs (AMD EPYC).", "Our DFT code, r²SCAN single point (3 atoms, 16×16×16 k-mesh): 13 s on 4 vCPUs (AMD EPYC).", "Together these used 4.5 vCPU-minutes."]}}